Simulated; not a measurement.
{"property": "binding energies and charge levels of a defect pair", "host": "zinc-blende InP", "formula": "InP", "space_group": "F-43m", "defect": "Sn on a site of In next to Sn on a site of In", "symbol": "Sn_In–Sn_In", "method": "The defects' values and the gaps are calculated by DFT, and not measured. The main ones are the hybrid HSE06's, with r²SCAN's beside them where those were obtained. The program is the DFT code, a plane-wave PAW code, at 420 eV, with one mean-value k-point in each supercell. In every functional the cell is held at r²SCAN's lattice, and the host's sites and the distances between them are r²SCAN's. At each charge r²SCAN relaxed many starts in the small cell (sites, bonds made or broken, spins and random moves), and the best of those in the main cell. HSE06 then relaxed the best few at the charges that might be stable, with further starts where a carrier might settle on one atom. In the main cell the lowest states' energies add r²SCAN's change from that k-point to a 2×2×2 mesh. Charged cells have Kumagai and Oba's correction (Phys. Rev. B 89, 195205), by our own code, with the static permittivity. Band edges are the perfect crystal's in the same functional, a hybrid's from a coarse mesh plus r²SCAN's change to a fine one, and they aren't shifted to the measured gap. As a check of the size, r²SCAN's lowest structures were relaxed again in the large cell. There is no spin–orbit coupling, dispersion term or vibrational energy. Each run's spin is collinear and fixed. Open shells with no net spin were tried only on dangling bonds in a covalent crystal, or where some moments had turned over by themselves. Holes on separate anions were mostly tried only with parallel spins, so their net spin is undecided.", "known_error": "Against 60 measured levels of pairs, most of them in Si and none a deep one in an oxide, this method's HSE06 missed by 0.09 eV on average and by at most 0.42, so close levels or spins may be in the wrong order, and 14 of the 60 came out metastable or at or beyond a band's edge. Against 18 measured binding energies HSE06 missed by 0.21 eV on average and by at most 0.74, nearly always binding too strongly. Other functionals' values weren't checked against measurements. Levels in wide-gap oxides and nitrides are probably less sure, since they move with the share of exact exchange. The large cell moved about 95% of r²SCAN's levels and bindings by 0.09 eV or less, though it tends to move a layered host's further. Searching 61 defects again, with three times the random moves, found a lower state in HSE06 for 5 of them, by 0.2 to 0.5 eV, and at 7 of 183 stable charges.", "definitions": "The two parts are nearest neighbours of their kinds of site, and an interstitial lies beside its partner or on an atom beside it. A binding energy is the separate parts' energy less the pair's, so it's positive where they attract. At a fixed charge the parts share it in the cheapest way that their counted states allow, which may leave a hole (h⁺) or an electron (e⁻) to the crystal. At a given Fermi level each has its own stable charge, and electrons come and go at that level. A neutral defect is the lowest of its neutral state and its charged ones with their carriers given to the crystal, at the band's edge or self-trapped. Each charge has the lowest sites, shape and spin that were found for it, so a level may join states on unlike sites. Levels are thermodynamic. Stable charges, structures and unlabelled values are HSE06's. A level at or just beyond an edge is of a localised state, and may lie inside the real gap, above all where HSE06's is too narrow. Another functional's values are for the same charges, from its own valence band, and may lie outside its own gap. They're left out where no such state was obtained in it, or its lowest isn't counted. A state isn't counted if a carrier has over 30% of its weight spread on the far half of the atoms, so shallow, hydrogen-like levels are missing, and such a donor or acceptor shows as charged across the gap. Nor is one in which the host breaks down at an extreme charge, by joining its anions with more holes than the parts bring or by further atoms leaving their sites, though most that have a milder charge's shape do count, as do most pairs with v_O at +2. Such states weren't searched in full. A state's energy is its cell's less the perfect cell's, with its electrons exchanged at the valence band's top and no reservoir for its atoms. Its nearest atoms are in Å from its middle. An atom's moment is the spin in its share of the cell, which can be a neighbour's dangling bond's. A small v is a vacancy.", "notes_with_values_in_HSE06_unless_they_name_another_method": [], "band_gap_eV": {"HSE06": 1.35, "r2SCAN": 1.03}, "binding_energies": {"at_fixed_charge": [{"reaction": "Sn_In(+1) + Sn_In(+1) → Sn_In–Sn_In(+2)", "binding_eV": {"HSE06": -0.29, "r2SCAN": -0.28, "r2SCAN_in_the_large_cell": -0.28}}], "by_fermi_level_in_HSE06": [{"fermi_level": "the valence band's top", "reaction": "Sn_In(+1) + Sn_In(+1) → Sn_In–Sn_In(+2)", "binding_eV": {"HSE06": -0.29}}, {"fermi_level": "mid-gap", "reaction": "Sn_In(+1) + Sn_In(+1) → Sn_In–Sn_In(+2)", "binding_eV": {"HSE06": -0.29}}, {"fermi_level": "the conduction band's bottom", "reaction": "Sn_In(+1) + Sn_In(+1) → Sn_In–Sn_In(+2)", "binding_eV": {"HSE06": -0.29}}], "between_neutral_defects_in_HSE06": {"binding_eV": {"HSE06": -0.29}, "with_their_carriers_in_the_crystal": ["Sn_In–Sn_In(+2)", "Sn_In(+1)"]}, "further_apart_in_r2SCAN": {"charge": 2, "about": "Some pairings beyond nearest neighbours, on the nearest pair's kinds of site, each relaxed once at its spin, with no search. A negative energy means that it's bound more strongly.", "pairings": [{"sites_apart_Å": 5.91, "energy_above_the_nearest_pair_eV": {"r2SCAN": -0.09}}]}}, "stable_charges_in_HSE06": [2], "charge_transition_levels": [], "parts_alone": {"Sn_In": {"stable_charges_in_HSE06": [1], "charge_transition_levels": []}}, "states": [{"method": "HSE06, with r²SCAN's change to the finer mesh in its energy", "charge": 2, "stable_for_fermi_levels_eV": [0.0, 1.35], "net_spin_μB": 0, "structure": "One Sn lies on a 4-fold site of In, with 4 P at 2.53 to 2.57 Å. One Sn lies on a 4-fold site of In, with 4 P at 2.53 to 2.57 Å. Those two atoms are 4.20 Å apart.", "energy_eV": {"HSE06": -853.495}, "of_which_Kumagai_Oba_correction_eV": 0.374, "nearest_atoms": ["Sn -1.48 0.00 1.48", "Sn 1.48 0.00 -1.48", "P -0.01 1.44 2.95", "P 2.95 1.44 -0.01", "P 0.01 1.44 -2.95", "P -2.95 1.44 0.01", "P 2.93 -1.49 -2.93", "P -2.93 -1.49 2.93", "P 0.00 -1.49 0.00"]}, {"method": "HSE06, with r²SCAN's change to the finer mesh in its energy", "charge": 1, "stable_for_fermi_levels_eV": null, "net_spin_μB": 1, "structure": "One Sn lies on a 4-fold site of In, with 4 P at 2.56 to 2.58 Å. One Sn lies on a 4-fold site of In, with 4 P at 2.55 to 2.57 Å. Those two atoms are 4.31 Å apart. No atom near it has a moment of 0.1 μB.", "energy_eV": {"HSE06": -851.97}, "of_which_Kumagai_Oba_correction_eV": 0.111}, {"method": "HSE06, with r²SCAN's change to the finer mesh in its energy", "charge": 0, "stable_for_fermi_levels_eV": null, "net_spin_μB": 0, "structure": "One Sn lies on a 4-fold site of In, with 4 P at 2.58 to 2.59 Å. One Sn lies on a 4-fold site of In, with 4 P at 2.57 to 2.58 Å. Those two atoms are 4.42 Å apart.", "energy_eV": {"HSE06": -850.254}, "of_which_Kumagai_Oba_correction_eV": 0}], "search": {"charges_tried": [0, 1, 2, 3, 4], "r2SCAN_relaxations_in_the_small_cell": 211, "r2SCAN_relaxations_in_the_main_cell": 10, "HSE06_relaxations": 5}, "host_crystal": {"lattice": "relaxed in r²SCAN", "primitive_cell_Å": ["2.9536 -2.9536 0.0000", "-2.9536 0.0000 -2.9536", "2.9536 2.9536 0.0000"], "atoms_Å": ["In 0.0000 0.0000 0.0000", "P 1.4768 -1.4768 -1.4768"], "static_permittivity_in_r2SCAN_xx_yy_zz": [12.7, 12.7, 12.7], "supercells": {"small": {"atoms": 64, "nearest_image_Å": 11.8}, "main": {"atoms": 216, "nearest_image_Å": 17.7, "matrix": [[-3, -6, -3], [-3, 0, 3], [-3, 0, -3]], "k_point": [0.23, -0.23, -0.25]}, "large": {"atoms": 512, "nearest_image_Å": 23.6}}}, "run_times": ["search of many r²SCAN relaxations, four at a time, in the small cell, 7 runs (64 atoms): 957 to 2,576 s each on 16 vCPUs (AMD EPYC, Intel Xeon).", "r²SCAN relaxation, in the main cell, 12 runs: 4 to 9 s each on one H100.", "HSE06 band edges, in the primitive cell (2 atoms): 10 s on 32 vCPUs (AMD EPYC).", "r²SCAN band edges, in the primitive cell, 2 runs (2 atoms): 5 to 24 s each on 32 vCPUs (AMD EPYC).", "HSE06 relaxation, in the main cell, 6 runs: 12 to 31 s each on one H100.", "r²SCAN single point, in the main cell on 2×2×2 k-points, 11 runs: 8 to 16 s each on one H100.", "r²SCAN single point, in the main cell, 5 runs: 4 to 6 s each on one H100.", "r²SCAN relaxation, in the large cell, 3 runs: 12 to 68 s each on one H100."]}